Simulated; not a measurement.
{"step": "Cu(dmap)2* → Cu(CH3N(CH3)CH2CH(CH2)O)(dmap)* + H*", "covered_by": "CH3*, 10 in the cell, or 5.5 a nm²", "abbreviations": {"dmap": "1-dimethylamino-2-propoxide, C5H12NO"}, "face": "θ-CuAl₂(001)", "about": "Part of a network of reactions for the thermal atomic layer deposition of CuAl2 on itself. The slab was cut from the crystal at rev-vdW-DF2's lattice (a = 6.044, c = 4.870 Å), and is 7.1 Å thick, with its lowest 55% of atoms held and Al outermost. In rev-vdW-DF2 it had the lowest surface energy of 29 endings of 9 low-index faces that aren't polar, each in its smallest cell, at chemical potentials midway between those of the film's equilibria with its two neighbouring solids. In rev-vdW-DF2's tests of this slab with Cl, CO and an adatom, a finer k-mesh than the energies' moved an energy of adsorption by up to 0.07 eV (5.8%), a wider cell (where the site was the same) by 0.02 eV (1.8%), and more held layers by 0.10 eV (8.0%), where the percentages are of those energies' mean size. The film is taken to be this form of the crystal, though it may grow in another, or be amorphous.", "method": "Plane-wave PAW DFT in our DFT code. rev-vdW-DF2 made the structures and vibrations, from starts that learned potentials proposed, and r²SCAN+rVV10, optB88-vdW and RPBE are single points on those structures. optB88-vdW is close kin to rev-vdW-DF2, so their agreement shows little. RPBE has no dispersion, so it binds large fragments too weakly, to the slab and to each other. A star marks what is adsorbed. Energies are electronic, with no zero-point energy unless they say so. PET-MAD ran with D3 dispersion. The slab is Al80Cu30, with its lowest 60 atoms held, in a cell of 1.83 nm² by 27.5 Å, with a dipole correction. Its k-mesh is 2×2 shifted for structures and 3×3 for energies, which are extrapolated from a Gaussian smearing of 0.2 eV. Each energy had a search for lower electronic states. rev-vdW-DF2's also tested for a magnet, and the other methods have spin only where it found one. In a bond or a structure the slab's atoms are marked (s) and the layer's (l), and z is from the slab's highest atom under the layer alone. Atoms count as bonded within 1.22 times the sum of their covalent radii plus 0.1 Å, and hollows of different stacking aren't told apart. Wavenumbers are with the slab held still, so by the reduced mass the stretch of a bond to one of its atoms is too low, by up to about half where that atom is much the lighter. The layer is held still too, so the stretch of a heavy atom's bond to one of its light atoms can be several times too low. The layer's copies are spectators, and whatever the equation names is added to them. Every structure has that same count, which stay whole on the slab but are arranged anew, and its energy is taken against the layer alone, as its own search arranged it, which needn't be the lowest way. What is added can squeeze the spectators into the rest of a small cell, which can cost more than on a wide face at this coverage. Only a metal atom that is added, bare or in a complex, may bond to spectators, and not if one of its ligands is their like. Any other bond to one counts as another species, and so as another step. Whether such a layer would form, or last at a process's temperature, isn't tested here. Each reactant and product is at its lowest found, in a cell of its own with the whole layer. But Cu(dmap)2* was sought by landing the free molecule, so a lower form may lie behind a barrier. A path may pass through such a form, and the values still count from the given one.", "the_layer_alone_in_rev-vdW-DF2": {"copies_by_their_bonds": {"C to 1 Al": 10}, "it_rebuilds_the_face": "It moves atoms of the slab by up to about 0.9 Å."}, "search": "The learned potential PET-MAD began 18 scans and 40 guesses with the bonds half made, tried tops in 112 further arrangements of the spectators, and refined the lowest. A further search put DFT's top on the clean face among the spectators. DFT tried only the lowest few paths, and a lower one may exist. Moves between sites, of the spectators too, are taken to be faster than the step.", "known_errors": ["Against 15 barriers of small molecules on Ru, Rh, Ir and NiAl, derived from measurements (three are those of functionals that match molecular beams, one of them RPBE), the mean absolute error was 0.41 eV (46% of the mean size) in rev-vdW-DF2, 0.50 (55%) in r²SCAN+rVV10, 0.35 (39%) in optB88-vdW and 0.16 (18%) in RPBE. On average rev-vdW-DF2 put the 7 from the gas 0.56 eV (77%) too low, the 5 splittings on the surface 0.29 eV (31%) too low and the 3 recombinations 0.28 eV (22%) too high. In rev-vdW-DF2, 29 differences between them of over 0.2 eV (0.87 on average) were 58% off, and 86% had the right sign. So rev-vdW-DF2 missed our pass mark (0.2 eV and 25%, with differences under 50% off and 85% right in sign). RPBE met it. Trends between faces are barely tested. No measured case had a halogen, a precursor or a large ligand, or was on Mo or a silicide.", "In all 26 whole reactions that were checked against tabulated enthalpies (of metal halides, carbonyls and RuO₄), all four methods put the way from the gaseous precursor to the film too far uphill, by a mean 1.6 to 1.9 eV a molecule (47% to 57% of the mean size). Their spread doesn't show this error, and how it's shared among the steps is unknown.", "That check is of clean faces. Among spectators only two values were checked, water's binding among O on Ru and CO's barrier to burning among O on Rh (with 0.44 of a layer, against the measured 0.5), and the mean absolute error was 0.18 eV (20% of the mean size) in rev-vdW-DF2, 0.33 (37%) in r²SCAN+rVV10, 0.18 (21%) in optB88-vdW and 0.27 (30%) in RPBE. These are too few for a pass.", "A lower arrangement may exist. A fragment that is no step's reactant has seldom had such a start.", "Of 161 random states and tops on covered faces, a search twice as long from another seed found one lower by over 0.1 eV for 29 (18%), by 1.12 eV at most, and only a higher one for 25. It found one for 1 of the 2 that had none.", "In 14 random cases with no spin in the narrower cells, VASP's r²SCAN+rVV10 gave the saddles' heights over their two ends within 0.008 eV of this program's on average (1.0% of their mean size), and 0.04 eV at worst."], "outcome": "The top is a saddle that was converged on DFT's forces, with a negative curvature along its mode. DFT relaxations from its two sides gave the structures before and after it. Those could stop at 0.05 eV/Å, so either may be a shelf and no true minimum.", "top_above_the_reactants_eV": {"covered": {"rev-vdW-DF2": 1.66, "r²SCAN+rVV10": 1.68, "optB88-vdW": 1.7, "RPBE": 1.79, "range": "0.13 eV, 8% of their mean size (0.04 eV without RPBE)"}, "clean": {"rev-vdW-DF2": 1.85, "r²SCAN+rVV10": 1.95, "optB88-vdW": 1.85, "RPBE": 1.78}}, "top_above_the_free_molecule_eV": {"covered": {"rev-vdW-DF2": -1.97, "r²SCAN+rVV10": -2.12, "optB88-vdW": -2.26, "RPBE": 1.27, "range": "3.53 eV, 185% of their mean size (0.29 eV without RPBE)", "signs": "differ, but only by RPBE's"}, "clean": {"rev-vdW-DF2": -2.99, "r²SCAN+rVV10": -3.1, "optB88-vdW": -3.16, "RPBE": -0.86}}, "rise_of_the_top_from_the_clean_face_eV": {"rev-vdW-DF2": 1.02, "r²SCAN+rVV10": 0.98, "optB88-vdW": 0.9, "RPBE": 2.13, "range": "1.23 eV, 98% of their mean size (0.12 eV without RPBE)", "signs": "agree"}, "entrance": "PET-MAD pressed the molecule through the layer onto the slab and lifted it off in several ways, and DFT relaxed only the highest point of the lowest one or two, with the height of its centre held and springs that keep its bonds from stretching far, which can raise it. A point whose layer then moved by over 0.8 Å is passed over, so the easiest way in may be lower. It lay 4.8 Å from the slab, and at -0.22 eV against the free molecule in rev-vdW-DF2. So no clear barrier over the gas was seen, but the potential may hide one further in. The layer moved by up to 0.3 Å in that relaxation, so a point further in may lie higher.", "rates": {"about": "By transition-state theory, at kT/h over the highest in free energy of the top and the two sides, with no tunnelling, diffusion or count of equivalent paths. Where two fragments meet, a constant is per site, and is to be multiplied by both coverages. The adsorbate's atoms vibrate harmonically on a rigid slab, with imaginary modes and those under 50 cm⁻¹ raised to that, which understates the entropy of what is loosely bound. They leave out the layer's own vibrations and the entropy of its arrangements. The products apart have no energy here, so no rise to them is counted.", "°C": [200, 300, 400], "forward": {"rev-vdW-DF2_zero_point_change_to_the_top_eV": -0.2, "rev-vdW-DF2_prefactor_over_the_top_at_300_°C_per_s": "3.5e+12", "log10_rate_constant_per_s": {"rev-vdW-DF2": [-3.0, -0.2, 1.7], "r²SCAN+rVV10": [-3.3, -0.5, 1.5], "optB88-vdW": [-3.5, -0.6, 1.4], "RPBE": [-4.5, -1.5, 0.7], "range": [1.5, 1.3, 1.0], "range_without_RPBE": [0.5, 0.4, 0.3]}}, "from_the_gas": {"about": "Of an ideal gas that is trapped at every collision, and then either leaves or takes this step, on 15 sites a nm². It assumes a free way to where the path begins, which may be a ready hole in the layer, so the real chance may be orders of magnitude lower.", "collisions_per_site_and_s_at_10_Pa": [4900.0, 4500.0, 4100.0], "log10_chance_per_collision_if_the_way_in_is_free": {"rev-vdW-DF2": [0.0, 0.0, 0.0], "r²SCAN+rVV10": [0.0, 0.0, 0.0], "optB88-vdW": [0.0, 0.0, 0.0], "RPBE": [-19.2, -16.9, -15.3], "range": [19.2, 16.9, 15.3], "range_without_RPBE": [0.0, 0.0, 0.0]}}}, "in_rev-vdW-DF2": {"apart": {"Cu(dmap)2*": "Cu to 3 Al; O to 1 Al; O to 2 Al"}, "along_the_path": {"before": {"eV_against_the_top_on_the_structures_mesh": -1.63, "parting_C21–H24_Å": 1.1, "bonded": "Cu to 3 Al; O to 1 Al; O to 2 Al"}, "top": {"eV_against_the_top_on_the_structures_mesh": 0.0, "parting_C21–H24_Å": 1.68, "bonded": "Cu to 3 Al; O to 1 Al; C to 1 Al; H to 1 Al and 1 Cu; O to 2 Al"}, "after": {"eV_against_the_top_on_the_structures_mesh": -0.89, "parting_C21–H24_Å": 2.97, "bonded": "Cu to 3 Al; O to 1 Al; C to 1 Al (×2); H to 1 Al and 1 Cu; O to 2 Al"}}, "at_the_top": {"bonds_to_the_slab_Å": {"Cu1–Al(s)": [2.42, 2.43, 2.59], "O8–Al(s)": [1.82], "C21–Al(s)": [2.28], "H24–Al(s)": [1.8], "H24–Cu(s)": [1.85], "O27–Al(s)": [1.82, 1.89]}, "own_bonds_Å": {"C2–C6": 1.52, "Cu1–O8": 2.12, "C6–O8": 1.44, "C6–C9": 1.54, "C9–N12": 1.46, "N12–C13": 1.46, "N12–C17": 1.46, "C21–C25": 1.5, "C25–O27": 1.46, "C25–C28": 1.52, "Cu1–N31": 2.09, "C28–N31": 1.5, "N31–C32": 1.48, "N31–C36": 1.48}, "bader_charge_e": -2.73, "bader_charges_e": {"Cu1": -0.48, "C2": 0.01, "C6": 0.49, "O8": -1.31, "C9": 0.33, "N12": -0.95, "C13": 0.34, "C17": 0.33, "C21": -0.36, "C25": 0.43, "O27": -1.45, "C28": 0.29, "N31": -0.93, "C32": 0.28, "C36": 0.3}, "work_function_eV": {"the_layer_alone": 4.52, "with_it": 3.62}, "wavenumbers_cm-1": "1095i 48 56 64 79 93 98 119 120 128 133 140 154 163 182 194 200 212 216 224 259 268 279 285 297 302 342 343 379 381 417 427 455 464 467 485 518 565 583 709 733 822 836 857 858 887 924 928 942 967 1000 1017 1019 1023 1037 1068 1080 1083 1085 1100 1103 1146 1154 1164 1175 1212 1244 1253 1257 1285 1291 1303 1307 1318 1339 1356 1358 1389 1393 1404 1408 1409 1417 1421 1424 1431 1433 1435 1437 1444 1451 1452 1455 1456 2766 2805 2818 2839 2886 2894 2901 2908 2937 2974 2974 2975 2979 2984 2999 3007 3010 3019 3026 3036 3042 3054 3085", "to_the_nearest_spectators_Å": ["H23–H(l) 1.92", "H22–H(l) 1.97", "H7–H(l) 2.04"], "structure_Å": "Cu1 0.00 0.00 1.41; C2 -1.59 -2.60 2.87; H3 -0.76 -2.13 3.44; H4 -1.99 -3.41 3.49; H5 -1.15 -3.05 1.96; C6 -2.64 -1.57 2.50; H7 -3.42 -2.05 1.88; O8 -2.03 -0.54 1.70; C9 -3.35 -0.92 3.70; H10 -2.66 -0.88 4.58; H11 -3.58 0.12 3.42; N12 -4.62 -1.54 4.07; C13 -5.38 -0.66 4.95; H14 -4.87 -0.49 5.93; H15 -6.37 -1.10 5.16; H16 -5.54 0.31 4.47; C17 -4.47 -2.85 4.70; H18 -4.00 -3.56 4.02; H19 -5.46 -3.24 4.97; H20 -3.85 -2.79 5.63; C21 1.85 4.58 1.76; H22 2.75 4.85 2.31; H23 1.00 5.17 2.13; H24 2.75 4.84 0.36; C25 1.54 3.11 1.71; H26 2.46 2.53 1.51; O27 0.68 3.02 0.54; C28 0.82 2.55 2.93; H29 -0.22 2.93 2.92; H30 1.32 2.94 3.84; N31 0.76 1.06 3.04; C32 2.12 0.52 3.29; H33 2.05 -0.56 3.48; H34 2.59 1.02 4.16; H35 2.76 0.67 2.40; C36 -0.09 0.76 4.22; H37 0.31 1.25 5.12; H38 -1.11 1.11 4.03; H39 -0.11 -0.33 4.39; Al(s) 0.25 1.55 -0.43; Al(s) -2.09 -0.30 -0.10; Al(s) 0.76 -1.17 -0.58; Al(s) 1.14 4.59 -0.41; Cu(s) 3.54 4.67 -1.30; H(l) 0.21 6.93 2.19; H(l) 3.64 6.58 2.62; H(l) -5.15 -3.13 1.94"}}, "doubts": ["Some of these results are doubtful; see the notes after them."], "notes_on_the_results": {"doubts": ["Cu(dmap)2*, with the layer, moves an atom of the slab by about 1.04 Å, so it doesn't simply lie on the face as that was cut.", "Cu(dmap)2* on the clean face is 0.27 eV higher in rev-vdW-DF2 in the lowest pose found with no bond past the usual limit.", "The top, with the layer, moves an atom of the slab by about 1.03 Å, so it doesn't simply lie on the face as that was cut."]}, "run_times": ["a search for a fragment's layers with the learned potential PET-MAD (210 atoms): 7,570 s on 16 vCPUs (AMD EPYC).", "anneals by molecular dynamics, and relaxations with a learned potential, and not DFT (150 atoms): 163 s on one shared H100.", "relaxations with a learned potential, and not DFT (150 atoms): 1 s on one shared H100.", "rev-vdW-DF2 relaxation of a slab in our DFT code, 5 runs (150 atoms): 147 to 825 s each on 16 vCPUs (AMD EPYC, Intel Xeon).", "rev-vdW-DF2 single point on a slab in our DFT code, with a search for lower electronic states, 4 runs (150 to 189 atoms): 48 to 381 s each on 16 vCPUs (AMD EPYC, Intel Xeon).", "a search for a fragment's poses with the learned potential PET-MAD (149 atoms): 1,717 s on 16 vCPUs (AMD EPYC).", "a search for a step's saddles with the learned potential PET-MAD, 3 runs (149 to 189 atoms): 1,604 to 3,972 s each on 16 vCPUs (AMD EPYC, Intel Xeon).", "a search for a fragment's poses among spectators with the learned potential PET-MAD (189 atoms): 2,027 s on 16 vCPUs (AMD EPYC).", "rev-vdW-DF2 search for a saddle and its ends in our DFT code, with the learned potential PET-MAD choosing the steps, 2 runs (189 atoms): 827 to 4,724 s each on 16 vCPUs (AMD EPYC, Intel Xeon).", "r²SCAN+rVV10 single point on a slab in our DFT code, with a search for lower electronic states, 2 runs (150 to 189 atoms): 283 to 453 s each on 16 vCPUs (AMD EPYC, Intel Xeon).", "optB88-vdW single point on a slab in our DFT code, with a search for lower electronic states, 2 runs (150 to 189 atoms): 81 to 123 s each on 16 vCPUs (AMD EPYC).", "RPBE single point on a slab in our DFT code, with a search for lower electronic states, 2 runs (150 to 189 atoms): 63 to 179 s each on 16 vCPUs (AMD EPYC, Intel Xeon).", "rev-vdW-DF2 force constants of an adsorbate by finite differences in our DFT code, 7 runs (189 atoms): 725 to 2,355 s each on 16 vCPUs (AMD EPYC, Intel Xeon)."]}